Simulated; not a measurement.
{"formula": "Sr3Zn2Ge2", "space_group": "C2/m", "property": "relaxed structure and formation energy", "method": {"name": "r²SCAN", "program": "dft", "known_error": "On alloys and other crystals with few anions or none in our tests, it missed measured formation enthalpies by 0.05 eV per atom and volumes by 1.5% on average. Its competing phases and elements may have used any of our builds. Put on one zero, their energies agreed within 0.13 meV per atom in nine of ten, but about one magnetic run in fifty ended in another state."}, "notes": ["A learned potential took the relaxation's first steps, and DFT finished it. No distortion of lower symmetry was looked for, except any that an order of spins or orbitals brings, so the crystal may be unstable against one.", "The hull is built from a list of measured and predicted phases of these elements, in the same method. Most of those were relaxed by a learned potential and then loosely by DFT, which in a few left the potential's cell as it was.", "The states at the Fermi level are averaged over about 0.1 eV.", "A label such as Sr1 counts that element's sites, in the structure's order.", "The formation energy is relative to fcc Sr (ferromagnetic in r²SCAN, unlike the real metal; the moments lower that metal by about 8 meV per Sr atom), hcp Zn and diamond Ge.", "Our list of phases has no other structure of this formula, so none was compared."], "values": {"formation_energy_eV_per_atom": -0.498, "energy_above_hull_meV_per_atom": 86, "cohesive_energy_eV_per_atom": 2.8, "band_gap_eV": 0.0, "states_at_fermi_level_per_eV_per_atom": 0.46, "unenhanced_sommerfeld_coefficient_mJ_per_K2_per_mol_of_atoms": 1.08, "density_g_per_cm3": 4.69, "volume_Å3_per_atom": 27.25, "magnetic_order": "none", "dimensions_of_bonding": 3, "is_polar": false, "nearest_neighbours_Å": {"Zn–Ge": 2.57, "Sr–Zn": 3.17}, "neighbours": {"Sr1": "6 Zn (2 at 3.37 and 4 at 3.41 Å) and 4 Ge at 3.40 Å", "Sr2": "3 Zn (1 at 3.17 and 2 at 3.24 Å), 5 Ge (2 at 3.24, 2 at 3.34 and 1 at 3.41 Å) and 3 Sr (1 at 3.68 and 2 at 3.85 Å)", "Zn": "1 Ge at 2.57 Å, 2 Zn at 2.73 Å and 6 Sr at 3.17 to 3.41 Å", "Ge": "1 Zn at 2.57 Å, 1 Ge at 2.72 Å (Zn–Ge–Ge 104°) and 7 Sr at 3.24 to 3.41 Å"}, "lowest_mixture_of_other_formulas": [{"formula": "SrZnGe", "space_group": "P6_3/mmc", "share_of_atoms": 0.5, "formation_energy_eV_per_atom": -0.63, "structure_is_by_analogy": true}, {"formula": "Sr2Ge", "space_group": "Pnma", "share_of_atoms": 0.357, "formation_energy_eV_per_atom": -0.649, "structure_is_from": "the Materials Project"}, {"formula": "SrZn5", "space_group": "Pnma", "share_of_atoms": 0.143, "formation_energy_eV_per_atom": -0.26, "structure_is_from": "the Materials Project"}], "energy_above_that_mixture_meV_per_atom": 86}, "structure": {"cell": {"a": 11.484, "b": 4.723, "c": 7.542, "beta": 111.15}, "sites": [["Sr", "2a", 0, 0, 0], ["Sr", "4i", 0.1707, 0, 0.624], ["Zn", "4i", 0.307, 0, 0.0714], ["Ge", "4i", 0.4758, 0, 0.6634]], "relaxed_in": "r²SCAN", "before_relaxation": {"source": "a calculated one from the Alexandria database", "space_group": "C2/m", "cell": {"a": 11.581, "b": 4.774, "c": 7.516, "beta": 110.89}, "sites": [["Sr", "2a", 0, 0, 0], ["Sr", "4i", 0.1704, 0, 0.6219], ["Zn", "4i", 0.3069, 0, 0.0724], ["Ge", "4i", 0.4735, 0, 0.6633]]}}, "notes_on_the_results": {"notes": ["No moments survive from a start with parallel spins."]}, "run_times": {"relaxation_and_ground_state": ["The learned potential PET-MAD, first guess at the structure, which DFT may not use (7 atoms): 17 s on 4 vCPUs (AMD EPYC).", "r²SCAN single point, 3 runs (7 atoms): from 11 s (200 k-points, light settings) to 19 s (50 k-points, spin-polarised) on 4 vCPUs (AMD EPYC), summing to 47 s.", "r²SCAN single point (7 atoms, 525 k-points): 9 s on 16 vCPUs (AMD EPYC).", "r²SCAN relaxation (7 atoms, 240 k-points, 4 steps): 10 s on 16 vCPUs (AMD EPYC).", "r²SCAN single point with band energies (7 atoms, 240 k-points, bands at 339 k-points): 9 s on 16 vCPUs (AMD EPYC).", "Together these used 12 vCPU-minutes."]}}